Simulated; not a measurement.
{"formula": "Bi2W2O9", "space_group": "Pbcn", "property": "point defect", "of": {"defect": "N on O's site", "site": ["O", "8d", 0.0879, 0.4695, 0.9937]}, "method": {"name": "HSE06 supercell at one k-point, with the atoms held where r²SCAN left them after a search in PBEsol, and corrected for its size", "program": "VASP 6.6.1, with our DFT code for the band gap and the permittivities, and pydefect 0.10.1 for the correction", "known_error": "Only two deep acceptors' levels were checked, which were 0.06 and 0.13 eV deeper than measured."}, "notes": ["Only the nearest neighbours are listed, so longer bonds may be left out.", "In such a compound of Bi and W, HSE06's gap may be too wide as well as too narrow, and the levels' depths err with it."], "caution": "Some of these results are doubtful; see the notes after them.", "structure": {"cell": {"a": 23.837, "b": 5.437, "c": 5.458}, "sites": [["Bi", "8d", 0.1963, 0.2282, 0.134], ["W", "8d", 0.0764, 0.2543, 0.6666], ["O", "4c", 0, 0.6911, 0.25], ["O", "8d", 0.0655, 0.0423, 0.4256], ["O", "8d", 0.0879, 0.4695, 0.9937], ["O", "8d", 0.1514, 0.1809, 0.7269], ["O", "8d", 0.2498, 0.0121, 0.414]], "relaxed_in": "r²SCAN", "starting_structure": "a measured one from the Crystallography Open Database"}, "values": {"host_band_gap_eV": 3.57, "stable_charges": null, "transition_levels": [{"charges": "+3/+2", "above_valence_band_eV": 0.82, "below_conduction_band_eV": 2.74}, {"charges": "+2/-1", "above_valence_band_eV": null, "below_conduction_band_eV": null}]}, "ground_state": {"method": "r²SCAN", "program": "our DFT code", "energy_above_hull_meV_per_atom": 0, "magnetic_order": "none"}, "notes_on_the_results": {"notes": ["Charges from +3 to −1 were calculated, in a supercell of 208 atoms whose images lie 10.9 Å apart. There, at one mean-value k-point, away from Γ, VASP relaxed 23 defect structures with PBEsol, and then, with r²SCAN, the best at each charge that the defect held. A relaxation stops, often at its first step in the second functional, once it is predicted to gain under 4 meV more in the first or 8 meV in the second, and that gain is counted. One that runs out of steps may have up to 50 meV left. The size correction (after Kumagai and Oba) uses a static permittivity of 31 to 56 by axis. Of three sites it is on the one that is lowest at a charge of −1, by 0.16 and 0.22 eV in PBEsol. Its other charges were started only there, and on another site its levels may differ. Of the five sites that O has, only three were calculated.", "VASP then ran HSE06 on six of the defect's structures and on the perfect cell, with the atoms held. Those are the states that were stable in r²SCAN or might become so, and the hybrid hasn't tested any other charge. The valence-band top is the perfect cell's highest level, moved by r²SCAN's step from its k-point to the true top, and the gap of 3.6 eV is HSE06's by our DFT code. These values leave out spin–orbit coupling, which narrows the ground state's gap by 0.09 eV.", "The study in r²SCAN has these doubts. The closed shell at a charge of +1 came out unstable beside a stable open one, from whose structure it wasn't started. So a lower form or spin of it may have been missed, and its energy and levels aren't settled. The hybrid ran only on its structures, so a level beside a charge of +1 isn't settled here either.", "As the Fermi level rises through the gap, the defect's charge seems to go from +3 to +2, then −1. (+3/+2) lies 0.82 eV above the valence-band top and 2.74 eV below the conduction-band bottom. (+2/−1) isn't settled, and came out 1.41 eV above the valence-band top and 2.16 eV below the conduction-band bottom. It takes more than one electron at once (negative U), and there the charge +1 lies 0.23 eV higher and 0 lies 0.31 eV higher.", "Counting from the valence-band top, the study from r²SCAN's energies, in the same gap, has (+3/+2) at 0.86 eV; (+2/−1) at 1.31 eV. Not all of that study's levels are settled.", "At a charge of −1, it has 2 W at 1.76 to 2.07 Å, where O had 2 W at 1.79 to 2.15 Å. At a charge of +2, with one unpaired electron and 78% of the atoms' spin on one N and one O, it has 1 O at 1.33 Å and 1 W at 2.10 Å, where O had 2 W at 1.79 to 2.15 Å (of which 1 W is now 2.10 Å away), and one O atom has moved 1.5 Å towards the defect's site. At a charge of +3, it has 1 O at 1.25 Å and 1 W at 2.17 Å, where O had 2 W at 1.79 to 2.15 Å (of which 1 W is now 2.20 Å away), and one O atom has moved 1.8 Å towards the defect's site.", "At a charge of +3, HSE06 leaves a force of 1.1 eV/Å, net of any in the perfect cell, on an atom, so that state might gain up to some tenths of an eV by relaxing.", "The remaining notes are on the crystal's structure and ground state.", "Without spin–orbit coupling, a wide gap in r²SCAN of an oxide of Bi is typically within about 10% of the measured edge of absorption."]}, "run_times": {"this_property": ["Our DFT code, r²SCAN single point (52 atoms, 18 k-points): 34 s on 4 vCPUs (AMD EPYC).", "Our DFT code, HSE06 single point with band energies (52 atoms, 18 k-points, bands at 4 k-points): 5.3 min on 32 vCPUs (AMD EPYC).", "Our DFT code, r²SCAN single point with band energies (52 atoms, 30 k-points, bands at 4 k-points): 18 s on 16 vCPUs (AMD EPYC).", "Our DFT code, r²SCAN DFPT Γ-point phonons, permittivity and Born charges with their ground state (52 atoms, 24 k-points, further k-points of its own for the field's response): 6.8 min on 16 vCPUs (AMD EPYC).", "pydefect, finite-size charge corrections, 37 runs: 2 to 6 s each on 4 vCPUs, summing to 2.4 min.", "Its runs, timed or not, include those on the perfect crystal, and the semilocal search for the defect's structures."]}}